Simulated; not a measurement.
{"formula": "Hf2Au", "space_group": "I4/mmm", "property": "relaxed structure and ground state", "method": {"name": "RPBE", "program": "dft", "in_general": "The crystal is relaxed with density functional theory in a plane-wave PAW code, using RPBE, a GGA functional, with spin. DFT starts from a learned potential's guess (PET-MAD or PET-OMat) where that lies near the starting structure, and from the starting structure too where the guess goes far. A few collinear magnetic orders are tried wherever a moment survives, and the relaxation keeps the starting symmetry unless such an order lowers it. All this is at 0 K, for perfectly ordered crystals, without zero-point energy, spin–orbit coupling, a Hubbard U or long-range dispersion forces."}, "values": {"volume_Å3_per_atom": 21.14, "density_g_per_cm3": 14.5, "formation_energy_eV_per_atom": -0.429, "band_gap_eV": 0.0, "magnetic_order": "none"}, "structure": {"cell": {"a": 3.273, "c": 11.843}, "sites": [["Hf", "4e", 0, 0, 0.3374], ["Au", "2a", 0, 0, 0]], "relaxed_in": "RPBE", "starting_structure": "a measured one from the Crystallography Open Database", "before_relaxation": {"space_group": "I4/mmm", "cell": {"a": 3.231, "c": 11.606}, "sites": [["Hf", "4e", 0, 0, 0.34], ["Au", "2a", 0, 0, 0]]}}, "measured": ["Measured at an unlisted temperature: a = 3.231 Å and c = 11.606 Å (Transactions of the Metallurgical Society of AIME 224, 195, 1962; COD 1510176). The relaxed volume is 4.7% larger. In the measured cell, the relaxed fractional coordinates put every atom within 0.03 Å of its measured place."], "notes_on_the_results": {"notes": ["Relaxed Hf₂Au: space group I4/mmm, 3 atoms in the primitive cell, 21.14 Å³ per atom, 14.50 g/cm³", "Neighbours: Hf has 4 Au at 3.01 Å and 8 Hf (4 at 3.11 and 4 at 3.27 Å) [cuboctahedron]. Au has 8 Hf at 3.01 Å and 4 Au at 3.27 Å [cuboctahedron].", "Formation energy: −0.429 eV per atom, from hcp Hf (space group P6_3/mmc) and fcc Au (space group Fm-3m).", "Magnetism: no moments. No lower state came from starting with parallel spins.", "Band gap (RPBE): none, so it is a metal. The density of states at the Fermi level, averaged over about 0.1 eV, is 0.35 per eV per atom."]}, "run_times": {"this_calculation": ["RPBE single point, 4 runs (3 atoms): from 4 s (512 k-points, light settings) to 5 s (512 k-points, spin-polarised, light settings) on 4 vCPUs (AMD EPYC), summing to 19 s.", "RPBE relaxation, 2 runs (3 atoms): 8 s (800 k-points, 5 steps) and 13 s (3,200 k-points, 4 steps) on 4 vCPUs (AMD EPYC).", "RPBE single point with band energies (3 atoms, 800 k-points, bands at 278 k-points): 9 s on 4 vCPUs (AMD EPYC).", "Together these used 3.3 vCPU-minutes."]}}